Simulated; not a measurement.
{"formula": "Y4ScMg", "space_group": "P4/mmm", "property": "a calculation that gave no result", "of": {"calculation": "magnetocrystalline anisotropy", "settings": {"functional": "r2SCAN", "self-consistent": false}}, "method": {"name": "magnetocrystalline anisotropy, for the crystal as relaxed in r²SCAN", "program": "dft"}, "notes": ["The remaining notes are on the crystal's structure and ground state.", "r²SCAN can give a metal moments that are too large, or that the real one lacks, and can choose the wrong order."], "structure": {"cell": {"a": 3.668, "c": 13.536}, "sites": [["Y", "2g", 0, 0, 0.3453], ["Y", "2h", 0.5, 0.5, 0.1666], ["Sc", "1a", 0, 0, 0], ["Mg", "1d", 0.5, 0.5, 0.5]], "relaxed_in": "r²SCAN", "starting_structure": "a calculated one from the Alexandria database"}, "ground_state": {"method": "r²SCAN", "program": "dft", "energy_above_hull_meV_per_atom": 45, "magnetic_order": "ferrimagnetic"}, "notes_on_the_results": {"notes": ["The anisotropy is not settled, since the spins' response to spin–orbit coupling could not be solved."]}, "run_times": {"this_calculation": ["r²SCAN single point with force-theorem magnetic anisotropy, stopped by an error (6 atoms, 200 k-points, spin-polarised): 28 s on 16 vCPUs (AMD EPYC)."]}}